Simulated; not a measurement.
{"formula": "Rb2HgGeO4", "space_group": "I-4", "property": "effective masses", "method": {"name": "r²SCAN without spin–orbit coupling or phonons, as the bare bands' conductivity masses, averaged over each edge's carriers at 300 K", "program": "The DFT code and BoltzTraP2 26.3.1", "known_error": "We have no test on bands as narrow as its holes', whose masses depend strongly on the functional, and whose real carriers often hop as small polarons, while in our tests the electrons' masses of 12 semiconductors were 8% off HSE06's."}, "notes": ["A carrier's mass is the harmonic mean over directions.", "The distance to the next band is the least at one k-point, among the states within 0.1 eV of the edge.", "Spin–orbit coupling on its heavy atoms can change the masses markedly.", "Coordinates of k are in the reciprocal axes of the conventional cell.", "The remaining notes are on the crystal's structure and ground state.", "The gap in r²SCAN is typically 20 to 30% too narrow, by our tests."], "structure": {"cell": {"a": 6.197, "c": 7.517}, "sites": [["Rb", "2a", 0, 0, 0], ["Rb", "2c", 0, 0.5, 0.25], ["Hg", "2b", 0, 0, 0.5], ["Ge", "2d", 0, 0.5, 0.75], ["O", "8g", 0.1348, 0.3006, 0.6236]], "relaxed_in": "r²SCAN", "starting_structure": "a calculated one from the Alexandria database"}, "values": {"electron_mass_mₑ": 0.44, "electron_masses_by_direction_mₑ": {"in the ab plane": 0.44, "along c": 0.45}, "electron_density_of_states_mass_mₑ": 0.43, "effective_density_of_conduction_states_at_300_K_per_cm3": 7.1e+18, "conduction_bottom_at": "Γ", "distance_to_the_next_conduction_band_eV": 4.09, "hole_mass_mₑ": 9.1, "hole_masses_by_direction_mₑ": {"in the ab plane": 6.9, "along c": 25}, "hole_density_of_states_mass_mₑ": 18, "effective_density_of_valence_states_at_300_K_per_cm3": 1.9e+21, "valence_top_at": "near k = (0.77, 0.22, 0)", "distance_to_the_next_valence_band_eV": 0.29}, "ground_state": {"method": "r²SCAN", "program": "dft", "energy_above_hull_meV_per_atom": 24, "magnetic_order": "none"}, "run_times": {"this_property": ["r²SCAN single point with band energies, 4 runs (8 atoms, 4×4×4 k-mesh): from 7 s (bands at 1 k-point) to 29 s (bands at 79 k-points) on 4 vCPUs (Intel Xeon), summing to 60 s.", "r²SCAN single point with band energies, 3 runs (8 atoms, 4×4×4 k-mesh): from 5 s (bands at 320 k-points) to 12 s (bands at 295 k-points) on 16 vCPUs, summing to 26 s.", "BoltzTraP2, band interpolation and Boltzmann transport (8 atoms, 4 bands, 410 irreducible k-points): 16 s on 4 vCPUs (AMD EPYC).", "Together these used 12 vCPU-minutes."]}}